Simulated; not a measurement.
{"film": "amorphous Ga–Zn oxide (Ga:Zn = 1:2)", "defect": "a doubly ionised oxygen vacancy", "series": "Oxygen vacancies in whole cells of amorphous In–Ga–Zn oxides, from film to film", "method": "Plane-wave PAW DFT in our DFT code, at the one k-point (¼, ¼, ¼) and at the film's own fixed lattice. r²SCAN found the structures, with the middle of a smooth cutoff at 330 eV in the searches and then at 540 eV. HSE06, DD-PBE0 and HISS are single points at those structures, at 510 eV. DD-PBE0 has 1/ε∞ = 0.302 of exact exchange, by the film's calculated ε∞, and HISS is a double range-separated hybrid. An even number of electrons was relaxed without spin, and then tested for a lower magnetic state in r²SCAN, but not in the hybrids. \"HSE06, relaxed\" has each structure converged again in HSE06. The search alone was at the k-point (½, ½, ½). A site is named by the metals about its O in the perfect film. A vacancy's site is the O's place that is left over when all O are matched to those by the least movement. The vacancy was relaxed at every O, and again with each near O halfway into it. Further starts came from a learned potential, which relaxed nine hard shakes at every O, and annealed the 16 lowest sites for 16 ps at up to 900 K. The neutral vacancy was relaxed at every O and about the lowest ionised forms, with metals drawn together, but had no anneal of its own, which may raise the level. A neutral form counts only if it keeps its electrons, though one that gives them to the conduction band may lie lower. A minimum or a hop wasn't kept if its atoms that move over 0.5 Å (16 or more, for a neutral form) form a chain across the cell, and so join their own images. A glass can relax for good when it's disturbed. So at low or limiting minima the defect was undone and the film relaxed, and any gain of over 0.05 eV was added back there, and at each minimum that is nearer to that film than to the first. That test can miss a gain, so a low site may still owe some of its depth to one. It can also find a gain that a form hadn't taken, which puts that form too high. A vacancy's O was put back in its own place and in other holes, 24 of them for the lowest sites. A minimum's chain across the cell was counted from the first film. But once the search had ended, up to two refused minima of charge +2 were tested further, if they lay over 0.05 eV under the lowest and had no chain as counted from a film that had relaxed for good. Each was kept if it stayed that low after more tests for a gain, and also after allowing for its change against plain vacancies in a cell four times as large. A gain that those tests found was also added back at any kept minimum that is nearer to its film than to every earlier one. The table's energies are r²SCAN single points at 540 eV on the search's structures. An O's lowest minimum may also be one that the search for hops came upon, and the low sites were searched hardest. The cell's lowest were relaxed again at 540 eV. A linear fit of ours, of the hybrids' energies to interatomic distances, then picked any further minima of charge +2 that a hybrid might put under the lowest, and up to three of those were converged too. One was passed over if it lay in another relaxed film, or if its own or a neighbour's undoing showed a gain in r²SCAN, or by that fit one of over half its depth in a hybrid. No value is the fit's. A formation energy has the Fermi level at the same method's conduction edge, with the atoms at rest, counts O from ½O₂ and H from ½H₂, and has Kumagai and Oba's correction for a charge's images, as the mean over the cell's converged structures at that charge. The level is the Fermi level at which the lowest forms that were found at the two charges tie, wherever they lie in the cell. It's counted from that edge, so one in the gap is negative. Lengths, charges and harmonic wavenumbers are r²SCAN's. In, Ga and Zn count as bonded to O within 2.65, 2.35 and 2.5 Å, and to H within 2.45, 2.2 and 2.25. A bond to O is broken or made if it passes that by 0.15 Å on both sides.", "film's_making": "The film is modelled by 7 cubic, periodic and stoichiometric cells of 156 atoms, with no surface and no hydrogen of their own. A learned potential cooled each from a melt, at 30 K/ps from 1,900 to 700 K, at no pressure. Most compositions were cooled more slowly, but those like this one then tend to crystallise. 1 more of this film's cells was dropped for beginning to crystallise. r²SCAN relaxed the cells to zero pressure, though a cube keeps a shear stress of about 1 GPa, and aged them: it put a vacancy (neutral, and +2) or a proton at each O, or a hydride beside each metal atom, relaxed, undid that and relaxed again, and kept any form that was over 0.04 eV lower with no O–O or metal–metal bond. A wider search can still find lower ones. A sputtered or ALD film isn't made so, and its structure may differ.", "known_errors": "In six cells of different compositions, r²SCAN's search for the ionised vacancy went on with more starts at every O, about 65% more hops and a longer anneal at 1,000 K, which lowered the lowest site in two, by 0.05 and 0.15 eV (2 and 10% of the long-range barrier). None of those cells was of lowered density. A minimum that is nearer to several relaxed films than to the first takes the greatest of their gains, which may be too much. At the search's own sites every method takes r²SCAN's gain, which the lowest has in about a third of the cells. Some of a site's depth in a hybrid may be a gain of the film's that r²SCAN lacks. The remaining tests were of defects at single sites in such films. Forms in five compositions were relaxed again in cells eight times as large, in r²SCAN at the lower cutoff and with no new search. Some bare vacancies then gave their electrons to the band, and fell by 0.4 to 1.5 eV (30% of r²SCAN's gap or more), so the small cell can hold forms that a film wouldn't. They were all three neutral ones whose filled level lay within 0.3 eV of the conduction edge, three of 13 from there to 0.7, and seven of nine at +1 within 0.6, but none of 13 deeper forms. With electrons kept at the defect, 39 levels moved by 0.05 eV (root mean square; 4% of that gap), and 81 formation energies by 0.06, but 20 others, in which more than five atoms move over 0.5 Å, by 0.18 (15%). At the same structures, 16 r²SCAN levels differed in VASP by 0.04 eV, and 40 formation energies by 0.07 (root mean squares; 3 and 5% of the gap). From each method's conduction edge, 29 levels lay on average 0.57 eV higher in r²SCAN than in the RPA with G₀W₀'s edge, and 0.40 higher in HSE06 (19 and 14% of G₀W₀'s gap). DD-PBE0's and HISS's differed from the RPA's by 2 and 5% of it (root mean squares), though their gaps are 17% wider.", "lab_check": "We found no measured thermodynamic level or formation energy of this defect in an amorphous film, so those and their trends with composition are unchecked. In crystalline ZnO, each method makes the vacancy deep, with no stable +1 charge, as is observed. Its filled level's depth there was 32% (1.0 eV) less than its absorption peak's energy in HSE06, which misses our bar of 0.8 eV, and 9 to 11% less in DD-PBE0 and HISS. With no bar set, 53 neutral vacancies' filled levels in amorphous InGaZnO₄ were compared with the mean optical depths of states in two sorts of transistor, which were put down to vacancies only by comparison with DFT. On average HSE06's were 17 and 31% too shallow, DD-PBE0's 36 and 13% too deep, and HISS's within 15%. HSE06's gap of amorphous InGaZnO₄ is 21% under measured ones, and DD-PBE0's and HISS's are 8 to 9% over.", "cell": {"name": "cell 2", "atoms": "Ga24 Zn48 O84", "side_Å": 12.45, "film's_density_g/cm³": 5.14, "defects_per_cm³": "5e+20"}, "table_in_r²SCAN": {"columns": "the O that was taken out and its metals; after a plain relaxation, the O whose place is vacant, the furthest move of an atom in Å and the energy; and the energy of the lowest minimum that was found with the first O's place vacant. Energies are in eV, over the table's lowest.", "rows": ["72 GaZn2 72 1.1 1.45 1.16", "73 Ga2Zn 73 1.2 1.53 1.37", "74 Zn4 74 0.4 2.25 1.74", "75 Ga2Zn2 100 2.3 0.88 3.00", "76 GaZn2 141 1.7 1.02 none", "77 Zn4 77 1.2 1.73 1.62", "78 GaZn3 78 0.9 1.19 0.08", "80 GaZn3 80 1.1 1.18 0.70", "81 Ga2Zn2 81 1.0 1.29 1.18", "82 GaZn3 82 0.7 1.98 1.74", "83 GaZn2 83 0.8 2.02 1.36", "84 Ga2Zn2 84 0.9 1.53 1.40", "85 GaZn3 85 1.1 2.00 1.50", "86 GaZn3 86 1.0 1.72 0.81", "87 GaZn2 87 1.2 0.42 0.02", "88 GaZn2 88 1.0 0.78 0.58", "89 Ga2Zn 89 1.3 1.25 0.82", "90 GaZn2 90 1.7 0.49 0.49", "91 Ga2Zn 91 1.4 2.15 1.73", "92 Ga2Zn 92 1.6 2.72 2.44", "93 GaZn2 93 0.9 2.73 2.73", "94 GaZn3 94 1.2 1.65 1.15", "95 GaZn2 95 1.1 1.81 1.81", "96 GaZn3 96 0.9 2.05 0.00", "97 Ga3 97 1.2 3.04 1.63", "98 Ga2Zn 98 1.4 1.78 1.78", "99 Ga2Zn 99 1.4 3.43 3.43", "100 GaZn3 100 1.0 1.21 0.88", "101 GaZn2 101 0.5 2.88 2.88", "102 Zn4 102 0.9 1.14 0.86", "103 GaZn3 103 0.8 2.09 1.02", "104 Ga2Zn2 104 0.9 2.02 2.02", "105 Zn4 105 1.3 1.75 1.75", "106 GaZn3 106 0.7 3.15 2.17", "107 GaZn3 107 0.8 3.41 3.24", "108 Ga2Zn2 108 1.1 2.73 2.73", "109 GaZn2 109 0.5 2.24 1.18", "110 GaZn3 110 0.5 3.53 3.53", "111 Ga2Zn 111 1.2 1.53 1.46", "112 Ga2Zn 112 1.0 3.27 3.27", "113 Ga2Zn2 113 0.9 3.12 3.12", "114 GaZn2 114 0.9 2.25 1.21", "115 Ga3Zn 115 0.9 1.51 1.50", "116 GaZn3 116 1.0 0.36 0.05", "117 Zn4 117 0.8 1.29 0.33", "118 GaZn2 118 0.8 2.77 2.32", "119 Ga2Zn 119 1.6 3.07 2.90", "120 GaZn3 120 1.3 0.79 0.30", "121 Zn4 121 0.8 2.47 2.05", "122 GaZn2 122 1.1 2.52 0.91", "123 Zn4 123 0.5 2.84 2.65", "124 GaZn2 124 1.0 0.57 0.37", "125 Ga2Zn2 125 0.7 1.89 1.89", "126 Ga2Zn2 126 0.9 3.48 3.48", "127 GaZn2 127 1.6 1.63 1.63", "128 Ga2Zn 128 0.6 3.23 2.71", "129 GaZn2 129 0.8 1.78 0.85", "130 GaZn3 130 0.9 1.18 1.18", "131 Ga2Zn 131 1.4 2.64 2.55", "132 GaZn3 132 0.9 2.37 2.37", "133 Ga2Zn2 133 1.0 2.24 2.24", "134 Zn4 134 1.2 1.77 1.35", "135 Zn4 135 0.7 1.30 0.85", "136 GaZn2 136 1.1 1.95 0.82", "137 Zn4 137 1.5 1.84 0.72", "138 GaZn2 138 1.4 0.06 0.01", "139 GaZn3 139 0.7 3.01 2.00", "140 GaZn2 140 0.5 2.34 2.34", "141 Ga2 141 1.2 1.34 0.94", "142 GaZn2 142 1.0 3.12 2.92", "143 GaZn3 143 1.4 1.38 1.38", "144 Zn4 144 1.1 1.19 0.72", "145 GaZn2 145 1.2 2.05 0.83", "146 GaZn2 146 0.9 1.64 1.64", "147 Ga2Zn 136 1.9 2.81 3.78", "148 GaZn2 148 1.2 2.24 2.24", "149 GaZn2 149 0.8 2.06 2.01", "150 GaZn2 150 1.7 1.46 1.24", "151 Zn4 151 0.9 2.07 1.90", "152 GaZn3 152 0.7 2.22 1.83", "153 GaZn3 153 1.0 2.00 1.95", "154 GaZn3 154 1.1 1.52 1.02", "155 GaZn3 155 1.1 2.06 1.11"], "after_a_plain_relaxation": {"mean_eV": 1.96, "standard_deviation_eV": 0.79, "mean_by_metals_eV": {"GaZn2": "1.77 at 25 sites", "Zn4": "1.80 at 12 sites", "GaZn3": "1.91 at 22 sites", "Ga2Zn2": "2.13 at 9 sites", "Ga2Zn": "2.45 at 12 sites"}}}, "O_whose_plain_relaxation_failed_or_spanned_the_cell": {"GaZn2": 1}, "cell's_gap_eV": {"r²SCAN": 1.56, "HSE06": 2.76, "DD-PBE0": 3.97, "HISS": 3.69, "HSE06, relaxed": 2.79}, "lowest_at_charge_+2": [{"site": "O 96 (GaZn3)", "its_metals_in_the_perfect_film_(and_how_many_O_each_has)": "Ga at 1.88 Å (4 O), Zn at 2.00 Å (4 O), Zn at 2.04 Å (4 O), Zn at 2.06 Å (4 O)", "film's_change": {"furthest_move": "Zn by 1.76 Å", "move_over_0.5_Å": "10 Zn, 6 O and 1 Ga", "bonds_broken": "12 Zn–O", "bonds_made": "1 Ga–O and 12 Zn–O"}, "atoms_within_3.5_Å_xyz": "O 1.19 0.17 -1.22; Zn 1.61 -1.46 -0.26; Ga 1.27 1.94 -0.82; Zn -1.64 1.71 -0.72; O 0.01 -2.62 -0.16; Zn 0.04 -0.13 -2.72; O -0.20 2.75 0.03; O 0.00 1.03 2.74; Zn -0.93 -0.57 2.75; O 2.52 -0.84 1.31; O -1.13 1.40 -2.49; O -1.49 -1.36 -2.38; Zn 0.60 2.63 1.88; O 2.41 2.22 0.67; Ga -1.32 -2.90 -1.41", "formation_energy_eV": {"r²SCAN": 2.5, "HSE06": 2.7, "DD-PBE0": 3.71, "HISS": 3.56, "HSE06, relaxed": 2.73}}, {"site": "O 138 (GaZn2)", "its_metals_in_the_perfect_film_(and_how_many_O_each_has)": "Ga at 1.88 Å (4 O), Zn at 1.95 Å (4 O), Zn at 1.99 Å (4 O)", "film's_change": {"furthest_move": "Ga by 1.38 Å", "move_over_0.5_Å": "2 Ga, 3 O and 4 Zn", "bonds_broken": "2 Ga–O and 3 Zn–O", "bonds_made": "2 Ga–O and 3 Zn–O"}, "atoms_within_3.5_Å_xyz": "Zn 1.18 -0.95 2.16; Zn -2.47 0.29 0.92; O 2.01 0.61 -1.71; O -2.51 0.77 -0.92; Zn -1.32 2.30 -0.89; O 0.65 -2.52 1.26; Zn -1.97 -0.79 -1.98; Zn -1.15 -2.60 0.77; O -1.38 -2.45 -1.17; O -1.62 1.57 2.08; O -0.17 -0.82 -3.07; Ga 0.76 0.77 -3.07; Zn 0.37 -2.48 -2.11; O 0.09 3.27 -0.15; O 1.37 1.98 2.37; O -2.59 -1.47 1.61; O -0.37 2.20 -2.67", "formation_energy_eV": {"r²SCAN": 2.51, "HSE06": 2.78, "DD-PBE0": 3.8, "HISS": 3.6, "HSE06, relaxed": 2.81}}, {"site": "O 96 (GaZn3)", "its_metals_in_the_perfect_film_(and_how_many_O_each_has)": "Ga at 1.88 Å (4 O), Zn at 2.00 Å (4 O), Zn at 2.04 Å (4 O), Zn at 2.06 Å (4 O)", "film's_change": {"furthest_move": "Zn by 1.79 Å", "move_over_0.5_Å": "9 Zn, 6 O and 1 Ga", "bonds_broken": "11 Zn–O", "bonds_made": "1 Ga–O and 11 Zn–O"}, "atoms_within_3.5_Å_xyz": "O 1.24 0.13 -1.26; Zn 1.61 -1.50 -0.28; Ga 1.29 1.90 -0.82; Zn -1.62 1.74 -0.68; O 0.01 -2.67 -0.18; Zn 0.02 -0.15 -2.71; O -0.16 2.72 -0.01; O -0.06 1.07 2.71; Zn -0.94 -0.55 2.73; O 2.52 -0.87 1.30; O -1.18 1.35 -2.47; O -1.50 -1.40 -2.38; Zn 0.50 2.70 1.83; O 2.45 2.21 0.65", "formation_energy_eV": {"r²SCAN": 2.55, "HSE06": 2.77, "DD-PBE0": 3.78, "HISS": 3.67, "HSE06, relaxed": 2.73}, "notes": ["Converging it again in HSE06 moved an atom by 0.7 Å, to the same structure as another site, so the two count once in relaxed HSE06."]}, {"site": "O 116 (GaZn3)", "its_metals_in_the_perfect_film_(and_how_many_O_each_has)": "Ga at 1.84 Å (4 O), Zn at 2.01 Å (4 O), Zn at 2.10 Å (5 O), Zn at 2.12 Å (5 O)", "film's_change": {"furthest_move": "O by 1.72 Å", "move_over_0.5_Å": "9 O, 4 Ga and 7 Zn", "bonds_broken": "4 Ga–O and 6 Zn–O", "bonds_made": "5 Ga–O and 5 Zn–O"}, "atoms_within_3.5_Å_xyz": "Zn 1.46 0.88 -0.25; O 1.28 -1.15 -0.38; O -1.63 0.89 -1.37; Zn -0.13 -0.13 2.34; O 1.70 0.49 1.77; Zn -2.27 1.12 0.41; O -1.08 1.67 1.90; O 0.71 2.76 -0.37; Zn -0.07 -2.87 0.45; O -1.45 -2.44 -0.75; O 0.50 -2.02 2.08; Zn 2.27 -1.42 1.29; Ga 1.31 -1.85 -2.07; Zn -0.68 2.43 -1.93; O -3.05 -0.55 0.90; O 2.64 1.03 -1.80; O 0.54 -0.72 -3.24", "formation_energy_eV": {"r²SCAN": 2.55, "HSE06": 2.75, "DD-PBE0": 3.75, "HISS": 3.47, "HSE06, relaxed": 2.78}, "notes": ["Here or in a minimum beside it the film itself has relaxed for good, for which 0.37 eV, from the search, was added to every method's energy."]}], "lowest_at_charge_0,_from_200_starts": [{"site": "O 136 (GaZn2)", "trapped_electrons": {"of_the_highest_filled_level": "Zn with 3 O has 24% (and gains 0.52 e), Ga with 3 O has 21% (and gains 0.63 e)", "closest_of_those_metals": "Zn–Ga at 2.39 Å, against 3.02 in the perfect film"}, "film's_change": {"furthest_move": "Zn by 2.39 Å", "move_over_0.5_Å": "4 Zn and 4 O", "bonds_broken": "5 Zn–O", "bonds_made": "7 Zn–O"}, "atoms_within_3.5_Å_xyz": "Ga 1.03 1.02 -0.44; Zn -1.29 0.97 0.15; O 1.47 -0.21 -1.77; Zn -0.26 -0.33 -2.68; O -1.98 0.36 -1.94; O 2.63 1.14 0.54; O 1.60 -1.08 2.49; O 0.96 2.68 -1.44; O -3.16 0.36 0.61; O -1.50 -0.26 2.89; Zn -0.15 -3.18 -0.82; Zn -0.93 -2.16 2.58; O -0.49 -2.30 -2.59", "formation_energy_eV": {"r²SCAN": 3.17, "HSE06": 2.98, "DD-PBE0": 3.1, "HISS": 3.44, "HSE06, relaxed": 2.98}, "notes": ["Here or in a minimum beside it the film itself has relaxed for good, for which 0.37 eV, from the search, was added to every method's energy."]}, {"site": "O 117 (Zn4)", "trapped_electrons": {"of_the_highest_filled_level": "Zn with 2 O has 14% (and gains 0.46 e), Zn with 3 O has 13% (and gains 0.42 e), Zn with 3 O has 13% (and gains 0.35 e)", "closest_of_those_metals": "Zn–Zn at 2.52 Å, against 3.01 in the perfect film"}, "film's_change": {"furthest_move": "Zn by 1.18 Å", "move_over_0.5_Å": "4 Zn and 1 Ga", "bonds_broken": "1 Ga–O and 3 Zn–O", "bonds_made": "1 Ga–O and 3 Zn–O"}, "atoms_within_3.5_Å_xyz": "Zn -0.09 1.49 0.25; Zn 0.78 -0.71 1.15; Zn -1.61 -0.68 0.35; O 0.61 -1.77 -1.83; O -2.41 -0.55 -1.53; O -1.32 2.42 -1.06; O 1.63 0.34 2.50; O 1.99 -2.20 0.57; Zn -1.54 0.98 -2.42; Zn 1.59 -0.32 -2.57; O 1.41 2.64 -0.77; O -1.59 -2.69 0.84; Zn -1.18 -1.86 -2.38; O 0.21 2.77 1.74; O 0.20 0.80 -3.30; O -2.79 -0.57 1.96", "formation_energy_eV": {"r²SCAN": 3.27, "HSE06": 3.09, "DD-PBE0": 3.2, "HISS": 3.48, "HSE06, relaxed": 3.09}}], "level_(+2/0)_from_the_conduction_edge_eV": {"r²SCAN": 0.34, "HSE06": 0.14, "DD-PBE0": -0.3, "HISS": -0.02, "HSE06, relaxed": 0.13}, "methods_agree_on_its_sign": false, "notes": ["The defect was undone at 75 minima of charge +2, and gains of up to 1.18 eV were added back at 75 of all 774.", "In the search's r²SCAN a refused minimum lay 0.25 eV (15% of the long-range barrier) under the lowest site, in a film that had relaxed for good, with the gain that was then known added back. It wasn't kept, as its own or a neighbouring minimum's test found a still lower film, though it may not have taken all that gain."], "run_times": ["rough r²SCAN relaxations of a search, in our DFT code, 83 runs (155 to 156 atoms): 60 to 1,058 s each on 4 vCPUs (AMD EPYC).", "relaxations with a learned potential, and not DFT, 2 runs (155 atoms): 69 to 251 s each on one shared H100.", "anneals by molecular dynamics, and relaxations with a learned potential, and not DFT, 2 runs (155 atoms): 340 to 341 s each on one shared H100.", "r²SCAN single points at the search's sites, with the search for lower states, in our DFT code, 6 runs (155 atoms): 68 to 76 s each on one H100.", "rough r²SCAN relaxations of a search, in our DFT code, 25 runs (155 atoms): 275 to 959 s each on 8 vCPUs (AMD EPYC, AMD EPYC 9755, Intel Xeon).", "r²SCAN relaxation and single point, in our DFT code, 2 runs (155 atoms): 12 to 21 s each on one H100.", "single points in HSE06, DD-PBE0, HISS, with the search for lower states, in our DFT code, 16 runs (155 atoms): 34 to 66 s each on one H100.", "HSE06 relaxation and single point, in our DFT code, 10 runs (155 atoms): 19 to 24 s each on one H100.", "r²SCAN relaxation and single point, in our DFT code, 9 runs (155 to 156 atoms): 270 to 395 s each on 8 vCPUs (AMD EPYC 9755, Intel Xeon).", "single points in HSE06, DD-PBE0, HISS, with the search for lower states, in our DFT code (156 atoms): 1,598 s on 16 vCPUs (Intel Xeon).", "HSE06 relaxation and single point, in our DFT code (156 atoms): 1,850 s on 16 vCPUs (Intel Xeon).", "single points in r²SCAN, HSE06, DD-PBE0, HISS, with the search for lower states, in our DFT code (156 atoms): 100 s on one H100.", "single points in HSE06, with the search for lower states, in our DFT code (156 atoms): 37 s on one H100.", "the whole cell's rough r²SCAN force constants, by finite differences, in our DFT code, 13 runs (155 atoms): 95 to 163 s each on one H100.", "r²SCAN saddle search and single point, in our DFT code, 6 runs (155 atoms): 163 to 481 s each on 8 vCPUs (AMD EPYC, AMD EPYC 9755, Intel Xeon).", "HSE06 saddle search and single point, in our DFT code, 6 runs (155 atoms): 22 to 32 s each on one H100.", "the molecule O₂ in each method, in our DFT code (2 atoms): 43 s on one H200."]}